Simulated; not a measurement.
{"formula": "MgCo3MnO8", "space_group": "C2", "property": "phonon spectrum", "method": {"name": "harmonic phonons by finite displacements in r²SCAN+U", "program": "The DFT code for the forces and phonopy 4.13 for the interpolation, with our own scripts for the force constants and sums", "known_error": "In our tests of r²SCAN on magnetic insulators, mostly with a U, the highest optical frequency at Γ, without any longitudinal shift, was typically 1% from the measured one and at worst 35% (17 crystals), and the entropy, which lacks the spins' part, up to 22% too low (4)."}, "notes": ["The force constants are from frozen waves at 8 distinct wavevectors, on a superlattice that is at least 11 Å across.", "Its magnetic state has less symmetry than its space group, as has any distortion that comes with it, which can split modes, and where it makes two kinds of one named point, the softer is listed.", "The LO–TO splitting is from Born charges and ε∞ found by perturbation theory with PBEsol+U, on the crystal as relaxed in PBEsol+U, with a U of 3.32 eV on Co and 3.9 eV on Mn, so the longitudinal modes and the highest frequency are less sure than the rest.", "The optical frequencies at Γ are without the shift of the longitudinal modes.", "The sums over the modes are given whether or not the crystal survives to each temperature, and leave out anharmonicity, thermal expansion and the spins' part.", "An instability between the calculated wavevectors could be missed, as could a weak one to a uniform strain.", "The Debye temperature is that of a Debye spectrum with the same mean frequency, and can lie far from the usual one, which rests on the sound waves.", "The dispersion's lines are in the reciprocal axes of the conventional cell, and run from Γ up to the wave that doubles the primitive cell. A point with * is interpolated, which is least sure for the lowest branches, and can make a real mode imaginary. At ζ = 0 the longitudinal modes have their shift for that direction. The moments make some equivalent directions unlike. Each line is only one of those, and its indices don't say which.", "Wavevectors q are in the reciprocal axes of the conventional cell.", "The remaining notes are on the crystal's structure and ground state.", "In our tests on oxides, the gap in r²SCAN with a U missed measured ones by 0.5 eV on average, and was about as often too wide as too narrow.", "r²SCAN+U can choose the wrong magnetic order, or give one to a crystal that really has none."], "values": {"has_imaginary_modes": false, "highest_frequency_cm-1": 694, "optical_frequencies_at_gamma_cm-1": [168, 238, 238, 257, 277, 287, 294, 299, 397, 410, 419, 428, 441, 449, 471, 485, 492, 506, 508, 511, 530, 531, 551, 555, 561, 567, 570, 580, 589, 597, 600, 612, 621, 627, 641, 655], "highest_longitudinal_frequency_at_gamma_cm-1": 686, "frequencies_at_zone_boundary_cm-1": {"q = (0, 0, 1/2)": [52, 63, 122, 170, 214, 240, 264, 266, 289, 290, 300, 408, 416, 420, 434, 440, 448, 471, 486, 492, 505, 509, 509, 526, 536, 549, 553, 565, 567, 571, 582, 594, 600, 610, 612, 622, 632, 651, 690], "q = (1, 0, 0)": [104, 177, 185, 186, 190, 222, 223, 241, 269, 291, 317, 336, 388, 392, 402, 462, 482, 491, 501, 511, 516, 525, 528, 531, 537, 542, 553, 562, 564, 571, 581, 586, 590, 606, 614, 621, 656, 663, 666], "q = (1/2, 1/2, 0)": [113, 146, 152, 182, 194, 230, 242, 252, 278, 287, 326, 336, 365, 388, 409, 452, 491, 498, 506, 510, 515, 520, 526, 537, 542, 546, 551, 561, 569, 572, 581, 593, 600, 600, 612, 616, 643, 667, 676], "q = (1/2, 1/2, 1/2)": [115, 156, 164, 180, 198, 229, 238, 243, 278, 283, 326, 336, 373, 391, 399, 451, 491, 497, 506, 510, 514, 521, 526, 534, 537, 543, 549, 559, 571, 574, 580, 593, 600, 605, 612, 618, 641, 674, 694], "q = (1, 0, 1/2)": [126, 133, 160, 179, 185, 202, 258, 266, 272, 299, 320, 336, 380, 384, 406, 459, 481, 494, 500, 511, 517, 524, 530, 531, 540, 545, 549, 563, 564, 579, 580, 584, 597, 606, 612, 619, 648, 671, 685]}, "dispersion_cm-1": {"(ζ, 0, 0)": {"ζ = 0": [0, 0, 0, 182, 238, 238, 258, 277, 287, 294, 299, 399, 415, 424, 428, 441, 455, 471, 485, 493, 507, 511, 511, 530, 532, 553, 555, 562, 567, 570, 589, 596, 600, 612, 612, 627, 641, 646, 670], "ζ = 1/2*": [79, 96, 142, 178, 218, 229, 238, 261, 267, 299, 314, 365, 401, 405, 416, 453, 478, 483, 500, 503, 507, 515, 522, 527, 544, 546, 553, 557, 566, 578, 581, 588, 593, 611, 615, 621, 647, 651, 672], "ζ = 1": [104, 177, 185, 186, 190, 222, 223, 241, 269, 291, 317, 336, 388, 392, 402, 462, 482, 491, 501, 511, 516, 525, 528, 531, 537, 542, 553, 562, 564, 571, 581, 586, 590, 606, 614, 621, 656, 663, 666]}, "(0, ζ, 0)": {"ζ = 0": [0, 0, 0, 168, 238, 238, 257, 277, 287, 296, 302, 397, 410, 419, 431, 441, 449, 471, 485, 492, 506, 507, 512, 531, 543, 551, 559, 561, 569, 580, 589, 592, 597, 611, 621, 625, 640, 655, 683], "ζ = 1/2*": [97, 136, 171, 188, 196, 240, 246, 257, 259, 263, 328, 339, 369, 395, 406, 469, 474, 494, 497, 512, 518, 527, 533, 535, 542, 547, 551, 560, 564, 567, 575, 590, 599, 604, 611, 621, 651, 657, 686], "ζ = 1": [104, 177, 185, 186, 190, 222, 223, 241, 269, 291, 317, 336, 388, 392, 402, 462, 482, 491, 501, 511, 516, 525, 528, 531, 537, 542, 553, 562, 564, 571, 581, 586, 590, 606, 614, 621, 656, 663, 666]}, "(0, 0, ζ)": {"ζ = 0": [0, 0, 0, 170, 238, 238, 258, 277, 287, 294, 299, 407, 419, 428, 440, 441, 460, 471, 485, 494, 506, 508, 511, 530, 531, 551, 555, 566, 567, 570, 581, 589, 598, 600, 612, 626, 627, 641, 683], "ζ = 1/4*": [32, 39, 84, 171, 227, 240, 258, 275, 288, 292, 299, 407, 419, 422, 434, 442, 453, 471, 485, 493, 506, 508, 511, 528, 534, 550, 555, 566, 568, 570, 582, 591, 598, 603, 613, 623, 633, 646, 687], "ζ = 1/2": [52, 63, 122, 170, 214, 240, 264, 266, 289, 290, 300, 408, 416, 420, 434, 440, 448, 471, 486, 492, 505, 509, 509, 526, 536, 549, 553, 565, 567, 571, 582, 594, 600, 610, 612, 622, 632, 651, 690]}}, "density_of_states": {"bin_width_cm-1": 40, "percent_of_modes": [0, 1, 2, 2, 5, 6, 6, 4, 3, 4, 4, 4, 13, 15, 14, 8, 6, 1]}, "mean_frequency_cm-1": 445, "mean_frequency_by_element_cm-1": {"Mg": 268, "Co": 356, "Mn": 341, "O": 514}, "debye_temperature_of_the_mean_frequency_K": 854, "widest_gap_cm-1": 0, "zero_point_energy_meV_per_atom": 82.8, "vibrational_free_energy_meV_per_atom": {"50 K": 83, "100 K": 82, "200 K": 77, "298 K": 67, "600 K": 3, "1000 K": -136}, "vibrational_entropy_J_per_K_mol_atoms": {"50 K": 0.4, "100 K": 2.0, "200 K": 7.3, "298 K": 13.1, "600 K": 27.1, "1000 K": 39.1}, "isochoric_heat_capacity_J_per_K_mol_atoms": {"50 K": 1.1, "100 K": 4.1, "200 K": 11.8, "298 K": 17.0, "600 K": 22.5, "1000 K": 24.0}, "isochoric_specific_heat_at_298_K_J_per_g_K": 0.574, "mean_on_site_force_constant_N_per_m": {"Mg": 123, "Co": 534, "Mn": 459, "O": 264}, "rms_displacement_along_one_axis_at_298_K_Å": {"Mg": 0.091, "Co": 0.059, "Mn": 0.062, "O": 0.071}, "rms_displacement_along_one_axis_at_0_K_Å": {"Mg": 0.056, "Co": 0.033, "Mn": 0.035, "O": 0.049}, "rms_displacement_by_axis_at_298_K_Å": {"Mg": {"a": 0.109, "b": 0.086, "c": 0.086}, "Co": {"a": 0.051, "b": 0.05, "c": 0.063}, "Mn": {"a": 0.052, "b": 0.051, "c": 0.066}, "O": {"a": 0.065, "b": 0.064, "c": 0.073}}}, "structure": {"cell": {"a": 9.68, "b": 5.608, "c": 6.811, "beta": 134.11}, "sites": [["Mg", "2a", 0, 0, 0], ["Co", "2b", 0, 0.7515, 0.5], ["Co", "4c", 0.2395, 0.496, 0.4756], ["Mn", "2b", 0, 0.2427, 0.5], ["O", "4c", 0.0661, 0.2331, 0.2936], ["O", "4c", 0.0677, 0.7589, 0.2967], ["O", "4c", 0.1788, 0.9928, 0.7047], ["O", "4c", 0.1841, 0.4975, 0.6942]], "relaxed_in": "r²SCAN+U (U = 2.3 eV on Co and 1.7 eV on Mn)", "starting_structure": "a calculated one from the Materials Project"}, "ground_state": {"method": "r²SCAN+U", "program": "dft", "energy_above_hull_meV_per_atom": 79, "magnetic_order": "antiferromagnetic"}, "notes_on_the_results": {"notes": ["The zone's boundary is listed only where a wave doubles the cell. The softest mode there has 51% of its kinetic energy on Co, 34% on O and 15% on Mn, and moves the atoms mostly along a.", "The spectrum has no gap wider than 6 cm⁻¹.", "The forces are those of its calculated antiferromagnetic order at 0 K.", "The remaining notes are on the crystal's structure and ground state.", "Another structure of this formula, one from the Materials Project in space group Cm, lies 11 meV per atom below the crystal."]}, "run_times": {"this_property": ["r²SCAN+U single point, 352 runs (spin-polarised): from 35 s (26 atoms, 108 k-points) to 4.1 min (52 atoms, 54 k-points) on 16 vCPUs, summing to 12 h.", "PBEsol+U single point, 2 runs (26 atoms, 32 k-points, spin-polarised): 41 to 87 s each on 4 vCPUs (Intel Xeon).", "PBEsol+U single point, 2 runs (26 atoms, spin-polarised): 67 s (192 k-points) and 72 s (168 k-points) on 16 vCPUs (Intel Xeon).", "PBEsol+U search for the lowest filling of the orbitals (26 atoms, 12 k-points, spin-polarised, light settings): 8.5 min on 4 vCPUs (Intel Xeon).", "PBEsol+U relaxation (26 atoms, 80 k-points, spin-polarised, 5 steps): 2.0 min on 16 vCPUs (Intel Xeon).", "PBEsol+U single point with band energies, 2 runs (26 atoms, 168 k-points, spin-polarised): 82 s (bands at 68 k-points) and 3.1 min (bands at 271 k-points) on 16 vCPUs (Intel Xeon).", "PBEsol+U DFPT permittivity and Born charges with their ground state (26 atoms, 100 k-points, further k-points of its own for the field's response, spin-polarised): 3.9 min on 16 vCPUs (Intel Xeon).", "phonopy, phonon spectrum and thermal properties from given force constants (13 atoms): 6 s on 4 vCPUs (AMD EPYC).", "phonopy, phonon density of states from given force constants (13 atoms): 3 s on 4 vCPUs (AMD EPYC).", "phonopy, phonon dispersion from given force constants (13 atoms): 1 s on 4 vCPUs (AMD EPYC).", "Together these used 197 vCPU-hours."]}}